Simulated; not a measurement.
{"formula": "Mg30MnFeO32", "space_group": "Pmmm", "property": "effective masses", "method": {"name": "r²SCAN+U without spin–orbit coupling or phonons, as the bare bands' conductivity masses, averaged over each edge's carriers at 300 K", "program": "The DFT code and BoltzTraP2 26.3.1"}, "notes": ["A carrier's mass is the harmonic mean over directions.", "The distance to the next band is the least at one k-point, among the states within 0.1 eV of the edge.", "A density-of-states mass is that of one band with both spins which would hold as many carriers.", "The moments are held in their order, which a real crystal may have lost at 300 K. Another order, even of nearly the same energy, can halve or double a heavy mass.", "Values are capped at 50 mₑ. A heavier mass is only rough, and the interpolation's noise can make it far too light.", "The calculated cell is nearly 32 copies of a smaller one. That folds the bands, so the next band can be the same one, brought from another wavevector.", "These masses can depend strongly on the U, and with the same U two codes differed by a quarter in one of our tests. Real carriers in such a crystal may hop as small polarons, which are left out.", "The remaining notes are on the crystal's structure and ground state.", "In our tests on oxides, the gap in r²SCAN with a U missed measured ones by 0.5 eV on average, and was about as often too wide as too narrow.", "r²SCAN+U can choose the wrong magnetic order, or give one to a crystal that really has none.", "With a U, an order of the d orbitals can distort a crystal far more than it really does."], "caution": "Some of these results are doubtful; see the notes after them.", "structure": {"cell": {"a": 8.421, "b": 8.446, "c": 8.446}, "sites": [["Mg", "1a", 0, 0, 0], ["Mg", "1b", 0.5, 0, 0], ["Mg", "1c", 0, 0, 0.5], ["Mg", "1e", 0, 0.5, 0], ["Mg", "1f", 0.5, 0.5, 0], ["Mg", "1h", 0.5, 0.5, 0.5], ["Mg", "4u", 0, 0.2502, 0.2501], ["Mg", "4v", 0.5, 0.251, 0.249], ["Mg", "4w", 0.2488, 0, 0.2488], ["Mg", "4x", 0.2499, 0.5, 0.2486], ["Mg", "4y", 0.2497, 0.2499, 0], ["Mg", "4z", 0.249, 0.2496, 0.5], ["Mn", "1d", 0.5, 0, 0.5], ["Fe", "1g", 0, 0.5, 0.5], ["O", "2i", 0.2495, 0, 0], ["O", "2j", 0.2445, 0, 0.5], ["O", "2k", 0.2508, 0.5, 0], ["O", "2l", 0.2493, 0.5, 0.5], ["O", "2m", 0, 0.2494, 0], ["O", "2n", 0, 0.244, 0.5], ["O", "2o", 0.5, 0.2509, 0], ["O", "2p", 0.5, 0.2571, 0.5], ["O", "2q", 0, 0, 0.2483], ["O", "2r", 0, 0.5, 0.2431], ["O", "2s", 0.5, 0, 0.2434], ["O", "2t", 0.5, 0.5, 0.2496], ["O", "8A", 0.2502, 0.2501, 0.2505]], "relaxed_in": "r²SCAN+U (U = 1.7 eV on Mn and 2.5 eV on Fe)", "starting_structure": "a calculated one from the Materials Project"}, "values": {"electron_mass_mₑ": "over 50", "electron_masses_by_direction_mₑ": {"along a": "over 50", "along c": "over 50", "along b": "over 50"}, "electron_density_of_states_mass_mₑ": 19, "effective_density_of_conduction_states_at_300_K_per_cm3": 2.1e+21, "distance_to_the_next_conduction_band_of_its_spin_eV": 0.0, "distance_to_the_conduction_bottom_of_the_other_spin_eV": 0.1, "hole_mass_mₑ": "over 50", "hole_masses_by_direction_mₑ": {"along b": "over 50", "along c": "over 50", "along a": "over 50"}, "hole_density_of_states_mass_mₑ": 13, "effective_density_of_valence_states_at_300_K_per_cm3": 1.2e+21, "distance_to_the_next_valence_band_of_its_spin_eV": 0.11, "distance_to_the_valence_top_of_the_other_spin_eV": 0.93}, "ground_state": {"method": "r²SCAN+U", "program": "dft", "energy_above_hull_meV_per_atom": 7, "magnetic_order": "ferrimagnetic", "kind_of_order_is_decided_in_this_method": false}, "notes_on_the_results": {"notes": ["Electrons: 290 mₑ along a, 400 along c and 800 along b, with a harmonic mean of 420. Their density-of-states mass, that of one band with both spins which would hold as many carriers as all their valleys do, is 18.9 mₑ. At the edge's own wavevector, the next band of its spin lies 0.01 eV higher. Among the states within 0.1 eV of the edge, that vertical distance falls to zero. The other spin's edge lies about 0.10 eV higher.", "Holes: 150 mₑ along b, 150 along c and 4700 along a, with a harmonic mean of 230. Their density-of-states mass, that of one band with both spins which would hold as many carriers as all their valleys do, is 13.2 mₑ. At the edge's own wavevector, the next band of its spin lies 0.16 eV lower. Among the states within 0.1 eV of the edge, that vertical distance falls to about 0.11 eV. The other spin's edge lies about 0.93 eV lower.", "The remaining notes are on the crystal's structure and ground state.", "The crystal's structure is within 0.1 Å of space group P4/mmm.", "The crystal's relaxation began in space group P4/mmm with 64 atoms in the primitive cell, and didn't keep that symmetry.", "The lowest calculated mixture of competing phases rests on the fitted energy of Fe, with which that metal's compounds are usually off by 0.1 eV for each of its atoms, and seldom by over 0.3. Alloys and other metal-rich compounds of Fe are left out in r²SCAN+U, and one of them might lower the mixture.", "The magnetic order is undecided, since the lowest states are too close to rank with confidence."], "on_the_method": {"known_error": "We have no test on magnets or on bands as narrow as its electrons' and holes', whose masses depend strongly on the functional and the U, and whose real carriers often hop as small polarons."}}, "run_times": {"this_property": ["r²SCAN+U single point with band energies, 8 runs (64 atoms, 96 k-points, spin-polarised): from 75 s (bands at 2 k-points) to 10 min (bands at 160 k-points) on 16 vCPUs, summing to 29 min.", "BoltzTraP2, band interpolation and Boltzmann transport (64 atoms, 7 bands, 118 irreducible k-points): 3 s on 4 vCPUs (AMD EPYC).", "Together these used 7.9 vCPU-hours."]}}